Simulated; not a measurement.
{"formula": "VPd4Au", "space_group": "Pmmm", "property": "Bader charges", "method": {"name": "r²SCAN, with Bader's analysis of the density", "program": "our DFT code", "known_error": "In our tests on over 100 crystals, our DFT code's and VASP's mean charges of an element differed by 0.01 e in the median, and by about 0.3 e at most, in perchlorates, where our DFT code's match a calculation with all the electrons."}, "notes": ["Sites are numbered by element in the order of the structure's list, and are given only where an element's atoms differ by 0.05 e or more.", "A Bader charge is not an oxidation state: in a salt it's usually smaller, and in an alloy it also counts how the atoms share the space.", "Our own script averages the atoms' charges, and gives any maximum of the density on a bond between two like atoms of a non-metal or metalloid to those atoms.", "Electrons between the atoms, as in an electride, count as an atom's unless the density has a maximum there.", "The values leave out spin–orbit coupling.", "The remaining notes are on the crystal's structure and ground state.", "r²SCAN can give a metal moments that are too large, or that the real one lacks, and can choose the wrong order."], "structure": {"cell": {"a": 2.788, "b": 3.911, "c": 8.299}, "sites": [["V", "1a", 0, 0, 0], ["Pd", "2q", 0, 0, 0.3215], ["Pd", "2t", 0.5, 0.5, 0.1584], ["Au", "1h", 0.5, 0.5, 0.5]], "relaxed_in": "r²SCAN", "starting_structure": "a calculated one from the Alexandria database"}, "values": {"mean_charges_e": {"V": 1.19, "Pd": -0.26, "Au": -0.15}, "charges_of_unlike_sites_e": {"Pd1": -0.11, "Pd2": -0.41}, "mean_basin_volumes_Å3": {"V": 10.4, "Pd": 15.7, "Au": 17.2}}, "ground_state": {"method": "r²SCAN", "program": "our DFT code", "energy_above_hull_meV_per_atom": 15, "magnetic_order": "antiferromagnetic"}, "run_times": {"this_property": ["Our DFT code, r²SCAN single point with Bader charges (12 atoms, 768 k-points, spin-polarised): 45 s on 16 vCPUs (AMD EPYC)."]}}